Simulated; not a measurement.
{"formula": "Ni3V2O8", "space_group": "Cmce", "property": "surface energy and band edges", "of": {"face": "(0 0 1)", "termination": "half a plane of Ni2O2, with O at 0.18 Å beneath it as cut"}, "method": {"name": "r²SCAN+U (U = 2.4 eV on Ni and 1 eV on V) on a slab", "program": "dft"}, "notes": ["The cut leaves half of one plane on each side, and a face that ends in a whole plane can have very different values.", "The cut breaks 23.7 Ni–O (2.01 to 2.10 Å) bonds per nm², for the two new faces together.", "With a U, the d or f electrons at a face may have several states, and no other was sought.", "The slab is bare and stoichiometric. A learned potential (PET-OMat) chose its cut and starting positions, from which r²SCAN+U relaxed it.", "The remaining notes are on the crystal's structure and ground state.", "In our tests on oxides of divalent Mn or Ni, the gap in r²SCAN with a U was mostly too narrow, by up to 1.8 eV.", "r²SCAN+U can choose the wrong magnetic order, or give one to a crystal that really has none."], "caution": "Some of these results are doubtful; see the notes after them.", "values": {"surface_energy_J_per_m2": null, "ionisation_energy_eV": null, "electron_affinity_eV": null}, "structure": {"cell": {"a": 5.92, "b": 11.402, "c": 8.237}, "sites": [["Ni", "4a", 0, 0, 0], ["Ni", "8e", 0.25, 0.1304, 0.25], ["V", "8f", 0, 0.124, 0.6188], ["O", "8f", 0, -0.0004, 0.2459], ["O", "8f", 0, 0.2489, 0.2298], ["O", "16g", 0.2338, 0.1187, 0.4992]], "relaxed_in": "r²SCAN+U (U = 2.4 eV on Ni and 1 eV on V)", "starting_structure": "a measured one from the Crystallography Open Database", "slab": {"atoms": 52, "thickness_A": 16.5, "surface_cell": {"a": 5.92, "b": 6.42, "gamma": 62.6}}}, "ground_state": {"method": "r²SCAN+U", "program": "dft", "energy_above_hull_meV_per_atom": 0, "magnetic_order": "ferrimagnetic", "kind_of_order_is_decided_in_this_method": false}, "notes_on_the_results": {"notes": ["The slab, or the cell that it's set against, may not have kept the crystal's state of spins and orbitals. So its figures are unreliable, and none is given as a value.", "The remaining notes are on the crystal's structure and ground state.", "The magnetic order is undecided, since the lowest states are too close to rank with confidence.", "The gap depends on the order: in r²SCAN+U and on the same k-points, another state, with opposed spins and no net moment, has a gap that is 0.07 eV wider."], "on_the_method": {"known_error": "None applies, since it gives no value."}}, "run_times": {"this_property": ["The learned potential PET-OMat, first guess at the structure, which DFT may not use (26 atoms): 12 s on 4 vCPUs (AMD EPYC).", "The learned potential PET-OMat, screening and relaxations of candidate slabs, 4 runs: from 61 s (at most 96 atoms, 1 face) to 7.0 min (at most 200 atoms, 8 faces) on 16 vCPUs, summing to 14 min.", "r²SCAN+U relaxation in a fixed cell, 7 runs (spin-polarised, cell with vacuum): from 3.1 min (52 atoms, 6 k-points, 4 steps) to 23 min (78 atoms, 6 k-points, 6 steps) on 16 vCPUs (AMD EPYC), summing to 59 min.", "r²SCAN+U single point, 12 runs (spin-polarised): from 21 s (26 atoms, 48 k-points) to 11 min (78 atoms, 12 k-points, cell with vacuum) on 16 vCPUs, summing to 45 min.", "r²SCAN+U single point (52 atoms, 16 k-points, spin-polarised, cell with vacuum): 17 min on 32 vCPUs (AMD EPYC).", "r²SCAN+U single point with band energies, 3 runs (78 atoms, 12 k-points, spin-polarised, cell with vacuum): from 5.7 min to 16 min (both of those: bands at 29 k-points) on 32 vCPUs (AMD EPYC), summing to 36 min.", "r²SCAN+U single point with band energies (26 atoms, 32 k-points, bands at 1 k-point, spin-polarised): 94 s on 4 vCPUs (Intel Xeon).", "HSE06 single point with band energies (26 atoms, 32 k-points, bands at 2 k-points, spin-polarised): 3.3 min on 16 vCPUs (AMD EPYC).", "HSE06 single point, 3 runs (52 atoms, spin-polarised, cell with vacuum): from 37 min (6 k-points) to 47 min (4 k-points) on 16 vCPUs (AMD EPYC), summing to 2.2 h.", "r²SCAN+U single point, with its SCF unconverged (52 atoms, 16 k-points, spin-polarised, cell with vacuum): 15 min on 16 vCPUs (AMD EPYC).", "Together these used 100 vCPU-hours.", "These runs were for 4 cuts of its faces together."]}}